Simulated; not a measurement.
{"material": "amorphous In₆₄Ga₂₁Sn₁₅ oxide", "family": "amorphous oxide semiconductors", "design": {"base": "In", "second": "Ga", "second_percent": 21, "third": "Sn", "third_percent": 15, "fourth": null, "fourth_percent": 0}, "nominal_atomic_percent": {"Ga": 8.16, "In": 24.85, "O": 61.17, "Sn": 5.83}, "method": "One cell of this glass, which learned potentials quenched from the melt and DFT then relaxed. One cell's values scatter about the glass's. Springs kept the hot anions from pairing. So fast a quench leaves more disorder than a real glass has, and the composition may really crystallise or unmix. VASP then calculated the cells in r²SCAN+rVV10 at one k-point, without spin. A cell counts as relaxed if no force is over 0.15 eV/Å. A learned potential proposes how the ions follow a strain or a field, and directions in which it slides are pinned. That can leave one cell's modulus a fifth too high. The moduli are Voigt's averages, an upper bound. Neighbours are counted within 1.32 times the cation's usual distance to its three nearest anions, and their means are over the cations. The mean bond length averages each kind of bond's median. The formation energy is from the elements' crystals and molecules, whose runs had their own cutoff and k-meshes, with no correction. The electrons' responses are plain r²SCAN's. The spectrum is of independent electrons on a finer mesh, with the empty bands raised by HSE06's shift. Tauc's line is fitted where α is 30,000 to 200,000 per cm, and no gap is given where it ends well below the cells' lowest transitions. The index is at 633 nm, from ε∞ in a finite field, with that spectrum's dispersion.", "check_against_measurements": {"summary": "Against measurements on dense films and bulk glasses of oxides and oxynitrides, this method's mean error, and its root-mean-square error in a change, were: density 1% low and 5% (45 cases); Young's modulus 18% low and 21% (29 cases); index 1% high and 3% (34 cases); dielectric constant κ 3% low and 37% (76 cases); Tauc gap 13% low and 23% (31 cases, and 1 with no value). Over amorphous materials of all sorts, they were 1% high and 2% for 50 bond lengths, and 1% high and 13% for 53 coordination numbers. No formation energy or thermal conductivity was compared.", "properties": {"density": {"bar": "met", "least_change_taken_as_resolved": "12%"}, "Young's modulus": {"bar": "missed, with an error in a change of 21% (23% among films), against a bar of 11% and 64% for predicting no change", "least_change_taken_as_resolved": "26%"}, "refractive index": {"bar": "missed, with an error in a change of 4.1% among films, against a bar of 3.5% and 19% for predicting no change", "least_change_taken_as_resolved": "7%"}, "dielectric constant κ": {"bar": "missed, with an error in a change of 37% (45% among films), against a bar of 15% and 90% for predicting no change", "least_change_taken_as_resolved": "57%"}, "mean bond length": {"bar": "missed, with an error in a change of 2.7% among films, against a bar of 2% and 22% for predicting no change", "least_change_taken_as_resolved": "4%"}, "mean coordination number": {"bar": "missed, with an error in a change of 13% (15% among films), against a bar of 10% and 69% for predicting no change", "least_change_taken_as_resolved": "17%"}}}, "atoms_in_the_cell": {"Ga": 8, "In": 26, "O": 63, "Sn": 6}, "density_g_per_cm3": 6.469, "youngs_modulus_gpa": 118.768, "mean_coordination": 5.475, "mean_bond_length_angstrom": 2.096, "formation_energy_ev_per_atom": -1.83, "bulk_modulus_gpa": 117.739, "shear_modulus_gpa": 44.587, "failures": [], "structure_from_the_learned_potential": {"cubic_cell_side_angstrom": 11.066, "positions_angstrom": {"Ga": [[6.896, 3.266, 2.115], [8.443, 9.917, 9.644], [0.613, 9.433, 10.048], [1.666, 6.558, 6.42], [7.068, 1.405, 9.013], [3.809, 2.913, 7.358], [10.546, 7.771, 7.559], [4.364, 1.568, 3.251]], "In": [[4.83, 7.612, 6.396], [6.323, 4.519, 7.35], [9.774, 4.482, 5.489], [2.926, 9.526, 3.386], [6.105, 0.079, 0.705], [3.714, 4.592, 4.329], [1.362, 6.662, 3.026], [4.34, 10.664, 6.17], [1.245, 1.701, 3.227], [10.578, 6.829, 10.98], [2.045, 4.24, 0.646], [4.887, 3.022, 10.679], [9.671, 1.546, 7.681], [9.897, 1.294, 0.073], [8.263, 10.002, 6.401], [1.688, 1.059, 8.211], [10.141, 4.27, 2.405], [4.016, 9.363, 9.601], [10.723, 9.874, 1.978], [7.456, 7.915, 1.181], [7.46, 7.058, 9.075], [2.621, 0.52, 0.44], [6.649, 2.33, 5.342], [6.421, 9.349, 4.035], [9.472, 7.861, 4.027], [3.739, 5.805, 9.166]], "O": [[4.43, 8.936, 4.647], [2.902, 2.441, 10.897], [8.063, 4.77, 2.628], [7.812, 5.044, 8.692], [6.74, 3.723, 0.289], [6.312, 9.456, 6.196], [9.278, 3.144, 0.852], [5.392, 1.835, 1.71], [7.854, 0.308, 10.727], [10.31, 4.926, 9.915], [2.996, 5.316, 2.357], [9.305, 0.358, 1.957], [4.799, 3.585, 5.964], [1.975, 3.169, 7.49], [5.508, 1.184, 9.906], [7.593, 4.519, 5.519], [7.091, 8.761, 10.284], [3.016, 2.639, 3.918], [0.621, 8.605, 0.616], [8.436, 6.414, 10.976], [5.319, 0.751, 4.64], [5.602, 3.988, 3.328], [10.244, 2.857, 4.06], [2.919, 7.913, 2.162], [0.251, 7.82, 9.238], [1.19, 8.339, 6.708], [0.691, 8.704, 3.68], [6.642, 2.365, 7.431], [8.427, 10.082, 4.226], [10.171, 10.462, 10.048], [3.653, 1.08, 7.507], [9.94, 8.76, 5.914], [0.369, 5.742, 1.434], [3.242, 6.344, 7.249], [0.846, 3.199, 1.92], [8.832, 8.403, 8.201], [8.613, 2.404, 9.392], [7.479, 7.437, 4.295], [4.054, 9.174, 7.627], [0.696, 0.499, 1.158], [10.246, 3.443, 7.146], [4.221, 10.279, 0.311], [5.086, 6.141, 4.923], [4.11, 4.973, 0.087], [5.775, 6.546, 7.956], [2.069, 10.486, 9.615], [6.381, 9.543, 2.007], [0.148, 0.114, 7.106], [9.37, 8.188, 1.971], [7.506, 2.061, 3.431], [8.605, 1.131, 5.822], [3.029, 0.375, 2.573], [2.026, 5.824, 4.808], [0.014, 5.939, 7.119], [0.001, 0.188, 4.068], [1.821, 5.06, 9.74], [4.661, 3.92, 8.692], [5.988, 6.664, 2.034], [4.08, 7.463, 10.456], [0.189, 2.089, 9.294], [10.331, 5.907, 4.058], [2.419, 10.624, 5.163], [8.114, 0.004, 8.181]], "Sn": [[6.713, 5.636, 3.865], [8.475, 4.22, 10.394], [0.615, 9.922, 5.56], [0.481, 4.125, 8.551], [9.15, 0.995, 3.847], [4.171, 6.62, 1.274]]}}, "structure_relaxed_by_dft": {"cubic_cell_side_angstrom": 11.055, "positions_angstrom": {"Ga": [[6.893, 3.266, 2.102], [8.425, 9.908, 9.639], [0.626, 9.423, 10.042], [1.665, 6.548, 6.416], [7.055, 1.407, 9.001], [3.807, 2.91, 7.346], [10.529, 7.766, 7.547], [4.351, 1.571, 3.247]], "In": [[4.822, 7.608, 6.394], [6.313, 4.528, 7.329], [9.775, 4.486, 5.49], [2.911, 9.523, 3.378], [6.103, 0.078, 0.706], [3.718, 4.597, 4.329], [1.349, 6.651, 3.025], [4.332, 10.652, 6.169], [1.23, 1.723, 3.267], [10.573, 6.819, 10.968], [2.035, 4.229, 0.638], [4.877, 3.015, 10.66], [9.659, 1.543, 7.671], [9.901, 1.297, 0.079], [8.256, 9.992, 6.395], [1.693, 1.054, 8.223], [10.134, 4.259, 2.397], [4.053, 9.368, 9.605], [10.709, 9.862, 1.968], [7.444, 7.896, 1.179], [7.444, 7.054, 9.067], [2.616, 0.522, 0.444], [6.646, 2.322, 5.334], [6.408, 9.353, 4.03], [9.477, 7.858, 4.016], [3.751, 5.811, 9.16]], "O": [[4.419, 8.917, 4.636], [2.89, 2.434, 10.862], [8.06, 4.774, 2.62], [7.811, 5.044, 8.666], [6.73, 3.731, 0.271], [6.303, 9.451, 6.197], [9.253, 3.141, 0.854], [5.379, 1.843, 1.695], [7.849, 0.324, 10.721], [10.306, 4.914, 9.911], [2.988, 5.297, 2.358], [9.294, 0.365, 1.953], [4.805, 3.572, 5.945], [1.966, 3.161, 7.47], [5.485, 1.162, 9.889], [7.6, 4.524, 5.512], [7.047, 8.763, 10.272], [3.005, 2.649, 3.932], [0.636, 8.581, 0.623], [8.423, 6.413, 10.959], [5.319, 0.738, 4.626], [5.596, 3.987, 3.321], [10.255, 2.849, 4.064], [2.914, 7.899, 2.171], [0.244, 7.809, 9.23], [1.203, 8.336, 6.703], [0.674, 8.696, 3.681], [6.641, 2.372, 7.421], [8.423, 10.072, 4.222], [10.159, 10.44, 10.055], [3.654, 1.071, 7.503], [9.929, 8.752, 5.914], [0.375, 5.724, 1.424], [3.246, 6.322, 7.237], [0.835, 3.165, 1.895], [8.81, 8.398, 8.203], [8.609, 2.408, 9.375], [7.48, 7.442, 4.28], [4.056, 9.165, 7.632], [0.69, 0.482, 1.144], [10.249, 3.431, 7.131], [4.218, 10.264, 0.342], [5.096, 6.134, 4.938], [4.114, 4.961, 0.086], [5.754, 6.547, 7.968], [2.086, 10.475, 9.604], [6.409, 9.541, 2.005], [0.149, 0.108, 7.114], [9.36, 8.176, 1.956], [7.508, 2.066, 3.428], [8.592, 1.137, 5.815], [3.01, 0.386, 2.577], [2.022, 5.81, 4.8], [11.047, 5.934, 7.094], [11.055, 0.184, 4.078], [1.825, 5.062, 9.721], [4.663, 3.919, 8.68], [5.973, 6.659, 2.044], [4.07, 7.466, 10.459], [0.191, 2.086, 9.297], [10.33, 5.9, 4.044], [2.419, 10.624, 5.163], [8.104, 0.004, 8.169]], "Sn": [[6.716, 5.636, 3.862], [8.466, 4.218, 10.372], [0.618, 9.915, 5.564], [0.483, 4.112, 8.544], [9.144, 0.991, 3.844], [4.158, 6.606, 1.276]]}}, "run_times": ["melt and quench on the learned potential PET-MAD-S 1.6 (with VASP's single points, to correct its pressure), 6 runs (98 to 103 atoms): 2,920 to 5,493 s each on 16 vCPUs (AMD EPYC, Intel Xeon).", "r²SCAN+rVV10 relaxation in VASP, 6 runs (98 to 103 atoms): 1,414 to 8,365 s each on 16 vCPUs (AMD EPYC, Intel Xeon).", "r²SCAN response to a field in VASP, 4 runs (98 to 103 atoms): 2,126 to 3,571 s each on 16 vCPUs (AMD EPYC, Intel Xeon).", "r²SCAN+rVV10 force constants in VASP, 4 runs (98 to 103 atoms): 1,338 to 1,697 s each on 16 vCPUs (AMD EPYC).", "r²SCAN+rVV10 elastic constants in VASP, 6 runs (98 to 103 atoms): 2,310 to 3,292 s each on 16 vCPUs (AMD EPYC, Intel Xeon).", "HSE06 levels in VASP, 4 runs (98 to 103 atoms): 238 to 416 s each on 16 vCPUs (AMD EPYC, Intel Xeon).", "r²SCAN optical spectrum in VASP, 4 runs (98 to 103 atoms): 1,602 to 8,079 s each on 16 vCPUs (AMD EPYC, Intel Xeon)."]}